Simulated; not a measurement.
{"material": "amorphous Si₁O₁.₇₁N₀.₁₉ on GaAs", "family": "amorphous insulators on silicon, germanium and other cubic channels", "design": {"channel": "GaAs", "host": "Si", "guest": "Si", "share": 0.1, "nitrogen": 0.1}, "what": "one periodic stack of amorphous Si₁O₁.₇₁N₀.₁₉ and GaAs(001), with two interfaces", "formula": "Ga48As40N10O99Si51", "method": "A stack is periodic, with two abrupt interfaces on GaAs(001), and has no native oxide, interlayer, hydrogen or fixed charge. Both of the channel's faces end in Ga. The insulator has just enough extra anions to take the electrons of the faces' cut bonds. The insulator was melted and quenched between the faces by the learned potential PET-MAD, with every mass set to 25 u, under restraints that keep the channel whole, its back bonds free of anions, the anions apart and the film unpolarised. Then r²SCAN relaxed it for up to about eight steps at one k-point, with the channel's inner planes held, and lined up the two sides by the potentials at their atoms. The insulator's edges are medians over 6 cells of the glass alone, which PET-MAD quenched and r²SCAN relaxed. They are from PBE0 with 1/ε∞ of exact exchange, in one snapshot of PET-MAD's zero-point and 300 K vibrations. The channel's edges are HSE06's at r²SCAN's lattice, with the valence edge raised as spin–orbit coupling raises r²SCAN's. The code is our DFT code, but for the channel's lattice and spin–orbit shift and the glass's ε∞, which are VASP's.", "check_against_measurements": {"summary": "This method failed its check, against internal photoemission from one group on 12 channels and photoemission from seven groups on silicon. Between channels, a change in the insulator's conduction edge over the channel's valence edge was 0.68 eV off (root mean square), where 0.5 was allowed and predicting no change gives 0.70. A change of insulator was 0.69 eV off for electrons, against 0.64, and 0.87 for holes, against 0.92. Without silica, both were about twice as far off as predicting no change. Against internal photoemission, the conduction edges of insulators other than silica lay 0.5 eV too low on silicon, on average, and 0.5 eV too high on germanium. Barriers for holes were 0.7 eV too high on average, and Al₂O₃'s and HfO₂'s on silicon 0.9 to 2.3 eV too high. Nine of the alloy channels weren't compared, SiGe among them. The channel's gap, which the barrier for electrons subtracts, is unchecked, as are the density, the permittivity and the bonds.", "properties": {}}, "caveats": ["The potential feels no long-range field, and it sets where the ions near the interface end up, and so the interface's dipole. Melting eight pairs again in r²SCAN moved their mean barriers by up to 0.7 eV, and the standard errors leave that out.", "A stack has a gap if r²SCAN gives it over 0.3 eV at its one k-point. The others are averaged in, and the mean is unsound if they are the majority.", "By our own rule, a cell is partly crystallised if its cations' strongest Bragg peak is over half a perfect crystal's. Glassy ones have 0.15 to 0.4 of it, and some lie between.", "The hybrid's gaps of these glasses can miss those of real films by about 2 eV either way. Silica's is 9.9 eV against a measured 8.9 (Afanas'ev and Stesmans, 2000)."], "this_stack": {"electron_barrier_ev": 4.504, "hole_barrier_ev": 2.81, "r2scan_gap_at_one_k_point_ev": 0.457}, "mean_of_all_stacks": {"electron_barrier_ev": 3.853, "hole_barrier_ev": 3.462, "percent_with_a_gap": 70.0}, "partly_crystallised": false, "strongest_bragg_peak_of_the_cations": 0.172, "mean_atom_of_the_channel_faces": {"bonds_to_insulator_anions": 2.0, "bonds_to_insulator_cations": 0.25, "bonds_along_the_face": 0.0, "share_with_under_four_bonds": 0.062}, "largest_force_left_ev_angstrom": 0.073, "quench_ps": 13.8, "structure_from_learned_potential": {"lattice_angstrom": [[11.336, 0.0, 0.0], [0.0, 11.336, 0.0], [0.0, 0.0, 32.702]], "sites_fractional": [["Ga", 0.0171, 0.9891, 0.4295], ["Ga", 0.2148, 0.311, 0.4462], ["Ga", 0.051, 0.5345, 0.4264], ["Ga", 0.2451, 0.7465, 0.434], ["Ga", 0.515, 0.0142, 0.4166], ["Ga", 0.754, 0.2333, 0.4516], ["Ga", 0.4911, 0.4789, 0.431], ["Ga", 0.7902, 0.7612, 0.4424], ["As", 0.1266, 0.3761, 0.384], ["As", 0.3638, 0.1383, 0.391], ["As", 0.1412, 0.8756, 0.3858], ["As", 0.3803, 0.6247, 0.391], ["As", 0.6407, 0.3654, 0.3961], ["As", 0.8787, 0.1265, 0.3973], ["As", 0.6439, 0.8635, 0.3923], ["As", 0.8783, 0.6249, 0.3933], ["Ga", 0.9944, 0.2451, 0.3471], ["Ga", 0.2602, 0.0077, 0.3452], ["Ga", 0.0021, 0.7522, 0.3473], ["Ga", 0.2592, 0.5061, 0.345], ["Ga", 0.5026, 0.2491, 0.3488], ["Ga", 0.7541, 0.0031, 0.3484], ["Ga", 0.504, 0.7481, 0.3475], ["Ga", 0.7498, 0.4981, 0.3494], ["As", 0.125, 0.125, 0.3033], ["As", 0.375, 0.375, 0.3033], ["As", 0.125, 0.625, 0.3033], ["As", 0.375, 0.875, 0.3033], ["As", 0.625, 0.125, 0.3033], ["As", 0.875, 0.375, 0.3033], ["As", 0.625, 0.625, 0.3033], ["As", 0.875, 0.875, 0.3033], ["Ga", 0.0, 0.0, 0.26], ["Ga", 0.25, 0.25, 0.26], ["Ga", 0.0, 0.5, 0.26], ["Ga", 0.25, 0.75, 0.26], ["Ga", 0.5, 0.0, 0.26], ["Ga", 0.75, 0.25, 0.26], ["Ga", 0.5, 0.5, 0.26], ["Ga", 0.75, 0.75, 0.26], ["As", 0.125, 0.375, 0.2167], ["As", 0.375, 0.125, 0.2167], ["As", 0.125, 0.875, 0.2167], ["As", 0.375, 0.625, 0.2167], ["As", 0.625, 0.375, 0.2167], ["As", 0.875, 0.125, 0.2167], ["As", 0.625, 0.875, 0.2167], ["As", 0.875, 0.625, 0.2167], ["Ga", 0.0, 0.25, 0.1733], ["Ga", 0.25, 0.0, 0.1733], ["Ga", 0.0, 0.75, 0.1733], ["Ga", 0.25, 0.5, 0.1733], ["Ga", 0.5, 0.25, 0.1733], ["Ga", 0.75, 0.0, 0.1733], ["Ga", 0.5, 0.75, 0.1733], ["Ga", 0.75, 0.5, 0.1733], ["As", 0.125, 0.125, 0.13], ["As", 0.375, 0.375, 0.13], ["As", 0.125, 0.625, 0.13], ["As", 0.375, 0.875, 0.13], ["As", 0.625, 0.125, 0.13], ["As", 0.875, 0.375, 0.13], ["As", 0.625, 0.625, 0.13], ["As", 0.875, 0.875, 0.13], ["Ga", 0.9884, 0.01, 0.088], ["Ga", 0.2463, 0.2542, 0.0896], ["Ga", 0.9994, 0.5051, 0.0847], ["Ga", 0.2473, 0.7507, 0.0878], ["Ga", 0.4954, 0.0027, 0.0881], ["Ga", 0.7476, 0.2553, 0.0881], ["Ga", 0.5002, 0.5024, 0.085], ["Ga", 0.7553, 0.744, 0.0851], ["As", 0.1235, 0.3705, 0.0442], ["As", 0.3758, 0.1382, 0.0476], ["As", 0.1277, 0.8952, 0.0492], ["As", 0.3572, 0.6171, 0.0413], ["As", 0.6387, 0.3811, 0.0421], ["As", 0.8552, 0.1275, 0.042], ["As", 0.622, 0.8745, 0.0461], ["As", 0.8797, 0.6239, 0.0336], ["Ga", 0.989, 0.2506, 0.0027], ["Ga", 0.2323, 0.037, 0.005], ["Ga", 0.0167, 0.7738, 0.0041], ["Ga", 0.2744, 0.4498, 0.9978], ["Ga", 0.5213, 0.2359, 0.0035], ["Ga", 0.7162, 0.0078, 0.9982], ["Ga", 0.4992, 0.7424, 0.0081], ["Ga", 0.7757, 0.4659, 0.9874], ["O", 0.0929, 0.0666, 0.4711], ["N", 0.9612, 0.8688, 0.7633], ["Si", 0.1717, 0.4085, 0.9096], ["Si", 0.8226, 0.405, 0.8297], ["O", 0.7958, 0.8725, 0.8223], ["Si", 0.2755, 0.673, 0.7654], ["O", 0.8944, 0.2846, 0.8182], ["O", 0.9995, 0.8146, 0.6851], ["Si", 0.8085, 0.2366, 0.5571], ["O", 0.4821, 0.286, 0.797], ["Si", 0.8775, 0.5869, 0.7626], ["O", 0.1905, 0.3698, 0.6597], ["O", 0.4948, 0.5996, 0.5552], ["O", 0.0656, 0.2302, 0.7686], ["O", 0.2823, 0.5283, 0.7566], ["O", 0.3188, 0.7945, 0.6654], ["Si", 0.0863, 0.2765, 0.669], ["Si", 0.5852, 0.6317, 0.5912], ["O", 0.7399, 0.8088, 0.9156], ["Si", 0.4659, 0.9948, 0.9477], ["O", 0.1138, 0.1423, 0.551], ["O", 0.1306, 0.8998, 0.8241], ["O", 0.1505, 0.7525, 0.581], ["Si", 0.0421, 0.775, 0.7313], ["Si", 0.6782, 0.2711, 0.6407], ["O", 0.8359, 0.5031, 0.7237], ["O", 0.108, 0.1389, 0.979], ["O", 0.5399, 0.7588, 0.6075], ["O", 0.8142, 0.0963, 0.5715], ["Si", 0.949, 0.8732, 0.5069], ["O", 0.8212, 0.7174, 0.6461], ["O", 0.3953, 0.9522, 0.6134], ["O", 0.5748, 0.6386, 0.9778], ["N", 0.586, 0.9111, 0.8616], ["O", 0.4304, 0.4909, 0.6899], ["Si", 0.5512, 0.4093, 0.8018], ["Si", 0.5582, 0.9603, 0.73], ["O", 0.9586, 0.8668, 0.9023], ["Si", 0.8971, 0.8371, 0.6508], ["O", 0.432, 0.3061, 0.8916], ["O", 0.1785, 0.7914, 0.8885], ["Si", 0.4179, 0.5389, 0.7359], ["O", 0.6319, 0.0422, 0.5293], ["Si", 0.2852, 0.9212, 0.6421], ["O", 0.9686, 0.2007, 0.9174], ["O", 0.6293, 0.1184, 0.4503], ["N", 0.7002, 0.936, 0.7524], ["O", 0.7188, 0.7209, 0.4907], ["O", 0.723, 0.5215, 0.9388], ["O", 0.5917, 0.2828, 0.9539], ["O", 0.4042, 0.3972, 0.5319], ["O", 0.6964, 0.0891, 0.8185], ["Si", 0.1021, 0.1524, 0.9274], ["O", 0.331, 0.8141, 0.475], ["O", 0.2807, 0.0044, 0.5209], ["N", 0.5574, 0.104, 0.7501], ["O", 0.7246, 0.2936, 0.5934], ["Si", 0.1732, 0.1557, 0.7464], ["O", 0.4895, 0.2073, 0.5081], ["O", 0.101, 0.8233, 0.9614], ["O", 0.0063, 0.6422, 0.7454], ["O", 0.5738, 0.5404, 0.6288], ["Si", 0.7188, 0.9727, 0.8456], ["O", 0.0486, 0.2093, 0.6269], ["O", 0.3425, 0.9745, 0.9707], ["Si", 0.4795, 0.4447, 0.646], ["Si", 0.1747, 0.5587, 0.4942], ["O", 0.6831, 0.3862, 0.8162], ["O", 0.7874, 0.0159, 0.8868], ["N", 0.1982, 0.7799, 0.7377], ["Si", 0.6724, 0.9956, 0.6488], ["Si", 0.597, 0.5835, 0.9331], ["N", 0.877, 0.5233, 0.8079], ["O", 0.9402, 0.2921, 0.5619], ["O", 0.8418, 0.4921, 0.6409], ["Si", 0.3778, 0.9118, 0.505], ["O", 0.1807, 0.5558, 0.6137], ["Si", 0.0849, 0.8777, 0.5842], ["Si", 0.7021, 0.0838, 0.7683], ["O", 0.824, 0.1548, 0.7566], ["O", 0.3835, 0.3617, 0.452], ["O", 0.5656, 0.0648, 0.9772], ["Si", 0.4428, 0.1589, 0.78], ["Si", 0.5034, 0.8874, 0.5908], ["Si", 0.7705, 0.73, 0.537], ["O", 0.3542, 0.8842, 0.8528], ["O", 0.685, 0.1345, 0.6525], ["O", 0.0307, 0.4223, 0.9023], ["O", 0.9708, 0.0646, 0.8108], ["O", 0.1468, 0.1832, 0.6992], ["O", 0.9429, 0.852, 0.4566], ["Si", 0.1429, 0.0443, 0.5168], ["O", 0.733, 0.8547, 0.5589], ["Si", 0.232, 0.8173, 0.8431], ["Si", 0.9205, 0.3399, 0.9132], ["O", 0.3129, 0.5827, 0.5032], ["Si", 0.9384, 0.188, 0.787], ["O", 0.1694, 0.3477, 0.5798], ["O", 0.1302, 0.0184, 0.9127], ["Si", 0.2295, 0.4238, 0.6164], ["Si", 0.0994, 0.6211, 0.5809], ["Si", 0.5601, 0.0957, 0.493], ["Si", 0.4794, 0.348, 0.9358], ["Si", 0.384, 0.2968, 0.4981], ["O", 0.2594, 0.2305, 0.4924], ["Si", 0.309, 0.8594, 0.7111], ["N", 0.254, 0.4654, 0.8733], ["O", 0.8448, 0.9734, 0.5071], ["O", 0.8365, 0.9592, 0.9652], ["O", 0.1293, 0.4324, 0.4739], ["O", 0.1893, 0.2594, 0.9158], ["Si", 0.4397, 0.5306, 0.5174], ["Si", 0.0951, 0.8759, 0.9155], ["Si", 0.3892, 0.4304, 0.8698], ["O", 0.3704, 0.4298, 0.6151], ["Si", 0.8373, 0.6095, 0.614], ["O", 0.2604, 0.7052, 0.8138], ["Si", 0.6034, 0.8144, 0.9012], ["O", 0.4618, 0.8741, 0.5431], ["O", 0.614, 0.9725, 0.6041], ["O", 0.9646, 0.6172, 0.5939], ["O", 0.8897, 0.3543, 0.9652], ["O", 0.7664, 0.25, 0.5088], ["Si", 0.8538, 0.4221, 0.6841], ["O", 0.7484, 0.3287, 0.6787], ["O", 0.9598, 0.8714, 0.6078], ["O", 0.1454, 0.0203, 0.7586], ["O", 0.4427, 0.0509, 0.9029], ["O", 0.8203, 0.3763, 0.8811], ["N", 0.7324, 0.6288, 0.575], ["O", 0.1905, 0.476, 0.9534], ["O", 0.3114, 0.1767, 0.7596], ["O", 0.4798, 0.482, 0.8374], ["O", 0.5442, 0.3182, 0.6464], ["O", 0.5759, 0.9472, 0.6812], ["O", 0.9758, 0.3478, 0.6879], ["N", 0.1293, 0.6506, 0.4566], ["Si", 0.8101, 0.8429, 0.7729], ["O", 0.5291, 0.4841, 0.7605], ["O", 0.4269, 0.9025, 0.7382], ["O", 0.491, 0.4881, 0.9229], ["Si", 0.7551, 0.9906, 0.5453], ["O", 0.3921, 0.3434, 0.9772], ["O", 0.8004, 0.9391, 0.6592], ["Si", 0.8344, 0.9159, 0.918], ["O", 0.5721, 0.6767, 0.8964], ["O", 0.9122, 0.7489, 0.5285], ["Si", 0.0671, 0.247, 0.5792], ["O", 0.1046, 0.564, 0.5364], ["O", 0.4109, 0.6832, 0.7442], ["O", 0.7898, 0.7064, 0.7611], ["O", 0.471, 0.9918, 0.4757], ["Si", 0.0503, 0.962, 0.7897], ["O", 0.1715, 0.9516, 0.6141], ["O", 0.5246, 0.8628, 0.9411], ["O", 0.5339, 0.5329, 0.4808], ["N", 0.0652, 0.9232, 0.5344], ["O", 0.4334, 0.0764, 0.8211], ["Si", 0.4523, 0.9855, 0.8577], ["O", 0.2709, 0.9843, 0.6873]]}, "structure_after_r2scan": {"lattice_angstrom": [[11.336, 0.0, 0.0], [0.0, 11.336, 0.0], [0.0, 0.0, 32.702]], "sites_fractional": [["Ga", 0.0112, 0.9891, 0.4287], ["Ga", 0.206, 0.3156, 0.4463], ["Ga", 0.0432, 0.5359, 0.4253], ["Ga", 0.2388, 0.7467, 0.4347], ["Ga", 0.5116, 0.0136, 0.416], ["Ga", 0.7473, 0.2327, 0.4501], ["Ga", 0.4853, 0.481, 0.4301], ["Ga", 0.7834, 0.7643, 0.4417], ["As", 0.1225, 0.3779, 0.3832], ["As", 0.3617, 0.1381, 0.3909], ["As", 0.1382, 0.8762, 0.3857], ["As", 0.3755, 0.6268, 0.3909], ["As", 0.6365, 0.3662, 0.396], ["As", 0.875, 0.1268, 0.3964], ["As", 0.6399, 0.864, 0.3918], ["As", 0.8727, 0.6259, 0.3928], ["Ga", 0.9929, 0.2438, 0.3468], ["Ga", 0.2588, 0.007, 0.3452], ["Ga", 0.0008, 0.7512, 0.3476], ["Ga", 0.258, 0.5054, 0.3451], ["Ga", 0.5012, 0.2485, 0.3489], ["Ga", 0.7525, 0.0024, 0.3482], ["Ga", 0.5018, 0.7475, 0.3474], ["Ga", 0.7481, 0.4973, 0.3492], ["As", 0.125, 0.125, 0.3033], ["As", 0.375, 0.375, 0.3033], ["As", 0.125, 0.625, 0.3033], ["As", 0.375, 0.875, 0.3033], ["As", 0.625, 0.125, 0.3033], ["As", 0.875, 0.375, 0.3033], ["As", 0.625, 0.625, 0.3033], ["As", 0.875, 0.875, 0.3033], ["Ga", 0.0, 0.0, 0.26], ["Ga", 0.25, 0.25, 0.26], ["Ga", 0.0, 0.5, 0.26], ["Ga", 0.25, 0.75, 0.26], ["Ga", 0.5, 0.0, 0.26], ["Ga", 0.75, 0.25, 0.26], ["Ga", 0.5, 0.5, 0.26], ["Ga", 0.75, 0.75, 0.26], ["As", 0.125, 0.375, 0.2167], ["As", 0.375, 0.125, 0.2167], ["As", 0.125, 0.875, 0.2167], ["As", 0.375, 0.625, 0.2167], ["As", 0.625, 0.375, 0.2167], ["As", 0.875, 0.125, 0.2167], ["As", 0.625, 0.875, 0.2167], ["As", 0.875, 0.625, 0.2167], ["Ga", 0.0, 0.25, 0.1733], ["Ga", 0.25, 0.0, 0.1733], ["Ga", 0.0, 0.75, 0.1733], ["Ga", 0.25, 0.5, 0.1733], ["Ga", 0.5, 0.25, 0.1733], ["Ga", 0.75, 0.0, 0.1733], ["Ga", 0.5, 0.75, 0.1733], ["Ga", 0.75, 0.5, 0.1733], ["As", 0.125, 0.125, 0.13], ["As", 0.375, 0.375, 0.13], ["As", 0.125, 0.625, 0.13], ["As", 0.375, 0.875, 0.13], ["As", 0.625, 0.125, 0.13], ["As", 0.875, 0.375, 0.13], ["As", 0.625, 0.625, 0.13], ["As", 0.875, 0.875, 0.13], ["Ga", 0.9841, 0.0121, 0.0879], ["Ga", 0.2456, 0.2543, 0.0886], ["Ga", 0.0001, 0.5029, 0.085], ["Ga", 0.2482, 0.7504, 0.0864], ["Ga", 0.4975, 0.999, 0.0873], ["Ga", 0.7462, 0.2555, 0.0878], ["Ga", 0.4949, 0.51, 0.0839], ["Ga", 0.751, 0.7458, 0.0845], ["As", 0.1171, 0.3666, 0.0426], ["As", 0.3706, 0.1301, 0.047], ["As", 0.1222, 0.894, 0.0495], ["As", 0.3539, 0.6212, 0.0365], ["As", 0.6378, 0.3896, 0.0437], ["As", 0.8452, 0.1211, 0.0418], ["As", 0.6142, 0.8674, 0.0436], ["As", 0.8779, 0.6208, 0.0352], ["Ga", 0.9792, 0.2414, 0.0027], ["Ga", 0.2204, 0.0327, 0.0041], ["Ga", 0.0103, 0.7692, 0.0057], ["Ga", 0.2599, 0.4531, 0.995], ["Ga", 0.5037, 0.2562, 0.0103], ["Ga", 0.7024, 0.0002, 0.9948], ["Ga", 0.4937, 0.7449, 0.9979], ["Ga", 0.7807, 0.4639, 0.9894], ["O", 0.0843, 0.0685, 0.4701], ["N", 0.938, 0.851, 0.7624], ["Si", 0.1536, 0.3881, 0.9064], ["Si", 0.8022, 0.3867, 0.829], ["O", 0.7722, 0.8553, 0.8214], ["Si", 0.2515, 0.654, 0.7637], ["O", 0.8721, 0.2638, 0.8192], ["O", 0.9819, 0.806, 0.6838], ["Si", 0.8, 0.2362, 0.5555], ["O", 0.4571, 0.2605, 0.7994], ["Si", 0.8557, 0.5703, 0.7625], ["O", 0.1887, 0.3574, 0.6583], ["O", 0.4801, 0.6075, 0.5536], ["O", 0.039, 0.2132, 0.7677], ["O", 0.2574, 0.5106, 0.7518], ["O", 0.2964, 0.7876, 0.6617], ["Si", 0.0754, 0.275, 0.6679], ["Si", 0.5713, 0.6358, 0.5898], ["O", 0.7127, 0.813, 0.924], ["Si", 0.4453, 0.9718, 0.9456], ["O", 0.1009, 0.1433, 0.5494], ["O", 0.1133, 0.8858, 0.8214], ["O", 0.1355, 0.75, 0.5814], ["Si", 0.0201, 0.7595, 0.7299], ["Si", 0.6652, 0.2682, 0.6383], ["O", 0.8127, 0.4918, 0.7224], ["O", 0.0927, 0.1284, 0.9783], ["O", 0.5268, 0.7617, 0.6069], ["O", 0.8101, 0.0957, 0.5693], ["Si", 0.9387, 0.8722, 0.5054], ["O", 0.8019, 0.7222, 0.6431], ["O", 0.3832, 0.9541, 0.6143], ["O", 0.589, 0.6328, 0.9789], ["N", 0.5657, 0.8898, 0.8627], ["O", 0.4182, 0.4899, 0.6885], ["Si", 0.5303, 0.3832, 0.8016], ["Si", 0.5377, 0.9428, 0.7279], ["O", 0.9346, 0.8483, 0.9027], ["Si", 0.882, 0.8382, 0.6497], ["O", 0.4133, 0.295, 0.896], ["O", 0.1529, 0.7749, 0.8864], ["Si", 0.3978, 0.5223, 0.7359], ["O", 0.6248, 0.0458, 0.5283], ["Si", 0.2695, 0.9188, 0.6408], ["O", 0.9475, 0.1859, 0.9167], ["O", 0.6261, 0.1146, 0.4486], ["N", 0.677, 0.9179, 0.7515], ["O", 0.7068, 0.7239, 0.4887], ["O", 0.7359, 0.5137, 0.9397], ["O", 0.5702, 0.2579, 0.9582], ["O", 0.4005, 0.3996, 0.5305], ["O", 0.6672, 0.0686, 0.8182], ["Si", 0.0803, 0.1362, 0.9266], ["O", 0.3265, 0.8165, 0.4744], ["O", 0.2701, 0.0071, 0.5193], ["N", 0.5322, 0.0851, 0.7492], ["O", 0.7111, 0.2889, 0.5907], ["Si", 0.1473, 0.1409, 0.7454], ["O", 0.4873, 0.2132, 0.5037], ["O", 0.0859, 0.8082, 0.9604], ["O", 0.9833, 0.6271, 0.7436], ["O", 0.5604, 0.5448, 0.6273], ["Si", 0.6962, 0.9543, 0.8455], ["O", 0.0355, 0.21, 0.6254], ["O", 0.3259, 0.9606, 0.9714], ["Si", 0.4676, 0.4483, 0.6445], ["Si", 0.1636, 0.5601, 0.4938], ["O", 0.663, 0.3615, 0.8147], ["O", 0.7691, 0.0018, 0.8849], ["N", 0.1781, 0.7623, 0.735], ["Si", 0.6577, 0.9938, 0.6483], ["Si", 0.6065, 0.5692, 0.9351], ["N", 0.8558, 0.5038, 0.8068], ["O", 0.9303, 0.2952, 0.5602], ["O", 0.8204, 0.4954, 0.6399], ["Si", 0.3695, 0.9159, 0.5045], ["O", 0.159, 0.5496, 0.615], ["Si", 0.0718, 0.8765, 0.5833], ["Si", 0.6763, 0.0649, 0.7683], ["O", 0.798, 0.137, 0.7572], ["O", 0.3752, 0.3658, 0.4502], ["O", 0.559, 0.0275, 0.9682], ["Si", 0.4174, 0.1358, 0.7798], ["Si", 0.4907, 0.8906, 0.591], ["Si", 0.7586, 0.7305, 0.5352], ["O", 0.3356, 0.8509, 0.8492], ["O", 0.6588, 0.1329, 0.6514], ["O", 0.0123, 0.4071, 0.9028], ["O", 0.9478, 0.0459, 0.8103], ["O", 0.1249, 0.1771, 0.6986], ["O", 0.9356, 0.8523, 0.4547], ["Si", 0.1315, 0.0442, 0.5161], ["O", 0.7248, 0.8557, 0.5573], ["Si", 0.2068, 0.7954, 0.8409], ["Si", 0.9012, 0.3257, 0.9131], ["O", 0.3029, 0.5812, 0.5009], ["Si", 0.9134, 0.1693, 0.7872], ["O", 0.1605, 0.347, 0.5783], ["O", 0.1058, 0.0019, 0.9119], ["Si", 0.2189, 0.4215, 0.6159], ["Si", 0.084, 0.6186, 0.5813], ["Si", 0.555, 0.0974, 0.4915], ["Si", 0.4699, 0.339, 0.9386], ["Si", 0.3786, 0.3004, 0.4965], ["O", 0.2536, 0.2346, 0.4918], ["Si", 0.285, 0.8462, 0.7086], ["N", 0.2269, 0.4316, 0.8652], ["O", 0.8339, 0.972, 0.5047], ["O", 0.8326, 0.9664, 0.964], ["O", 0.1166, 0.4346, 0.4728], ["O", 0.1693, 0.2407, 0.9141], ["Si", 0.4309, 0.5339, 0.516], ["Si", 0.0721, 0.859, 0.9145], ["Si", 0.3615, 0.3949, 0.8648], ["O", 0.3589, 0.4368, 0.613], ["Si", 0.8202, 0.6115, 0.6125], ["O", 0.2252, 0.6809, 0.8118], ["Si", 0.5853, 0.7951, 0.9027], ["O", 0.4513, 0.8796, 0.543], ["O", 0.6039, 0.9728, 0.6026], ["O", 0.9477, 0.6166, 0.5922], ["O", 0.8806, 0.3413, 0.9661], ["O", 0.7595, 0.2492, 0.5068], ["Si", 0.8412, 0.4202, 0.6818], ["O", 0.7466, 0.3175, 0.6745], ["O", 0.9468, 0.8725, 0.6069], ["O", 0.1159, 0.0046, 0.7549], ["O", 0.4109, 0.0212, 0.9007], ["O", 0.8003, 0.3607, 0.881], ["N", 0.7175, 0.6297, 0.5727], ["O", 0.1897, 0.4641, 0.9469], ["O", 0.2858, 0.157, 0.7597], ["O", 0.4613, 0.4551, 0.838], ["O", 0.5348, 0.3235, 0.6441], ["O", 0.562, 0.9372, 0.6792], ["O", 0.9709, 0.3595, 0.684], ["N", 0.1203, 0.6521, 0.4556], ["Si", 0.787, 0.825, 0.7723], ["O", 0.5024, 0.4543, 0.76], ["O", 0.4075, 0.8812, 0.7338], ["O", 0.503, 0.4732, 0.9287], ["Si", 0.7473, 0.991, 0.544], ["O", 0.3814, 0.346, 0.9802], ["O", 0.7888, 0.9437, 0.6582], ["Si", 0.8165, 0.9106, 0.9188], ["O", 0.5786, 0.6554, 0.8964], ["O", 0.9006, 0.747, 0.5259], ["Si", 0.0562, 0.2484, 0.5781], ["O", 0.0955, 0.5645, 0.5363], ["O", 0.3932, 0.6636, 0.7484], ["O", 0.7669, 0.6889, 0.7607], ["O", 0.4633, 0.9948, 0.4749], ["Si", 0.0269, 0.9454, 0.7882], ["O", 0.1603, 0.9534, 0.6113], ["O", 0.4846, 0.8274, 0.94], ["O", 0.5258, 0.5376, 0.4796], ["N", 0.0547, 0.9216, 0.533], ["O", 0.4077, 0.0471, 0.8192], ["Si", 0.4282, 0.9565, 0.8561], ["O", 0.2494, 0.9751, 0.6867]]}, "definitions": "The barrier for holes is the channel's valence edge less the insulator's, and that for electrons is the insulator's conduction edge less the channel's. By our own rule, the glass's valence edge passes over one filled level for every 20 anions, which in oxides usually puts it 0.2 to 0.7 eV under the highest, and with nitrogen can put it further. Its conduction edge passes over up to as many empty levels that are spread over fewer than ten atoms.", "run_times": ["r²SCAN and HSE06 on the channel's crystal in our DFT code (8 atoms): 46 s on 16 vCPUs (Intel Xeon).", "melt, quench and vibrations of the glass with PET-MAD, 6 runs (119 atoms): 1,652 to 2,579 s each on 4 vCPUs (AMD EPYC).", "r²SCAN relaxation of the glass in our DFT code, 6 runs (119 atoms): 101 to 241 s each on 16 vCPUs (AMD EPYC, Intel Xeon).", "levels of the glass in our DFT code, once with HSE06 and twice with dielectric-dependent PBE0, 6 runs (119 atoms): 208 to 285 s each on 16 vCPUs (AMD EPYC).", "melt and quench of the insulator on the channel with PET-MAD, 10 runs (248 atoms): 570 to 1,931 s each on 16 vCPUs (AMD EPYC, Intel Xeon).", "r²SCAN relaxation of the stack in our DFT code, 10 runs (248 atoms): 221 to 701 s each on 16 vCPUs (AMD EPYC, Intel Xeon)."]}